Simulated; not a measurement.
{"material": "ZrO2 with Sc on 6.25% of the cation sites and compensating vacancies on 1.56% of the O sites, as a (111) film at -1% biaxial strain", "series": ["Fluorite oxides with 2 Sc on cation sites and 1 anion vacancy, in a cell of 32 formula units, as a (111) film at -1% strain: the host changes", "ZrO2 with 2 X on cation sites and 1 anion vacancy, in a cell of 32 formula units, as a (111) film at -1% strain: the element X changes", "ZrO2 with 2 Sc on cation sites and 1 anion vacancy, in a cell of 32 formula units, as a (111) film: the strain changes"], "method": "Plane-wave PAW DFT in our DFT code, with static nuclei, in a neutral periodic cell of 32 formula units, Zr30Sc2O63. Structures were searched with the learned potential PET-MAD, which also proposed the steps, and relaxed on r²SCAN+rVV10's forces at the k-point (¼, ¼, ¼). Values in r²SCAN, PBEsol and LDA are each relaxed again in that functional, on its own lattice, and HSE06's are single points on the r²SCAN+rVV10 structures. Energies, gaps and charges are taken on four k-points that include Γ, after a search for lower electronic states, which also tries spin in the main method, and in the others if the gap is narrow. A gap is between the last filled and the first empty level there, a defect's included. The smooth cutoff is centred at 570 eV, or 510 eV in HSE06. The film is a bulk cell with no surfaces, whose plane is held at this strain from the same composition's stress-free polar phase (positive is tensile). It can stretch and shear out of that plane. The polar phase's long axis is a, its polar and spacer layers alternate along b, and its polar axis is c. Space groups are those of the pure oxides. Each phase was tested for a plateau by relaxing its atoms further, towards 0.001 eV/Å, and then its cell if they moved, and any fall of over 0.5 meV per formula unit was kept. The cations are in one fixed quasi-random arrangement. Coordinations are Hoppe's effective ones, with their weighted bond lengths. PET-MAD tried each compensating vacancy or guest anion on each site in turn, separately in each stress-free phase. The search for the tetragonal phase leans against forms in which Hf and Zr lose their eighth bond, and of two searches for a sevenfold phase, one that keeps it whole is preferred to one that half collapses. Each rival phase is clamped to the same plane, in the lowest of the orientations that fit it best. The polar phase has the film's named orientation, and is listed again in its own lowest one, which is the fair match for its rivals. Lattices are in the first one's axes. The orientations that are tried follow the pure phase's shape and symmetry, so with dopants or vacancies an untried one can lie lower. The other methods keep the main one's orientations, which needn't be their lowest, as the functionals differ in how far they favour a denser one. A phase that wasn't found may last in an orientation that fits less well. Two cells' levels are lined up by the mean electrostatic potential at their O atoms. There is no vibrational, surface or interface energy.", "known_errors": ["The checks against measurements give mean differences, for r²SCAN+rVV10 unless another method is named. Our marks were set beforehand. A value's is in brackets, and changes between compositions or stresses have to be within 50% of their size, with 80% going the right way.", "The polar phase's lattice constants, against measured ones of HfO2 with Ce, Y or Zr and of ZrO2: 0.6% off on 16 values (mark 1%). This met our marks.", "The HSE06 gap, against a film of Hf0.5Zr0.5O2: 6% too high on 1 value (mark 10%). This met our marks.", "The tetragonal phase's energy over the monoclinic's at 0 K, against the heats of that change in hot HfO2 and ZrO2: 28% too high on 2 values (mark 30%); the change is 98% off. This missed our marks.", "Whether the dopants with which one lab found a high remanent polarisation (Y, La, Sr, Ba, Nd, Sm and Er) favour polar over monoclinic HfO2, at 6.25%, more than those with a low one (Al, Ga, In, Mg, Co and Ni): 42 of 42 pairs go the right way. This met our marks. The order within either group wasn't tested.", "Which way HfO2's phases move with more Y, Sr, Ba, Mg or Ce, against experiment: 5 of 6 go the right way. This met our marks. The wrong one is Mg's.", "Other dopants weren't checked, nor the effects of vacancies or strain.", "VASP's r²SCAN+rVV10 differs by 6% on 23 energies (of 36 meV per formula unit on average).", "In undoped crystals, on 33 energies (of 47 meV per formula unit on average), the differences from the RPA are 6% for r²SCAN+rVV10, 33% for r²SCAN, 13% for PBEsol, 35% for LDA and 50% for HSE06.", "A doped cell's stress-free phases are searched twice, the second time harder. So a lower form may remain.", "Another quasi-random arrangement of the dopants changed 84 energies between phases by 24% on average, and 28 meV per formula unit at most."], "doubts": ["Some of these results are doubtful; see the notes after them."], "energy_over_the_polar_phase_meV_per_formula_unit": {"monoclinic (P2₁/c)": {"r²SCAN+rVV10": 24.7, "r²SCAN": 9.5, "PBEsol": 16.8, "HSE06": 1.1, "methods_agree_on_the_sign": "too close to tell among these, but there is no value in LDA"}, "antipolar orthorhombic (Pbca)": {"r²SCAN+rVV10": -12.8, "r²SCAN": -9.5, "PBEsol": -10.2, "LDA": -11.8, "HSE06": -7.0, "methods_agree_on_the_sign": "yes"}, "tetragonal (P4₂/nmc)": {"r²SCAN+rVV10": 3.8, "r²SCAN": 10.0, "PBEsol": 4.5, "LDA": -14.7, "HSE06": 11.2, "methods_agree_on_the_sign": "no"}, "best-oriented polar": {"r²SCAN+rVV10": -0.6, "r²SCAN": -0.7, "PBEsol": -0.7, "LDA": -0.6, "HSE06": -0.7, "methods_agree_on_the_sign": "too close to tell"}}, "lowest_of_these": {"r²SCAN+rVV10": "antipolar", "r²SCAN": "antipolar", "PBEsol": "antipolar", "LDA": "tetragonal", "HSE06": "antipolar"}, "changes": {"from": "ZrO2 with Sc on 6.25% of the cation sites and compensating vacancies on 1.56% of the O sites, as a (111) film at 0% biaxial strain", "the monoclinic (P2₁/c) phase's energy over that of the polar phase in the film's named orientation, in meV per formula unit": {"r²SCAN+rVV10": -16.7, "r²SCAN": -15.8, "PBEsol": -17.0, "HSE06": -15.6, "methods_agree_on_the_sign": "yes among these, but there is no value in LDA", "note": "In the other case a cell that this rests on has partly collapsed towards another phase or variant. Its record lists a further doubt on this."}, "the antipolar orthorhombic (Pbca) phase's energy over that of the polar phase in the film's named orientation, in meV per formula unit": {"r²SCAN+rVV10": -2.7, "r²SCAN": -2.9, "PBEsol": -2.4, "LDA": -2.2, "HSE06": -3.0, "methods_agree_on_the_sign": "yes"}, "the tetragonal (P4₂/nmc) phase's energy over that of the polar phase in the film's named orientation, in meV per formula unit": {"r²SCAN+rVV10": -7.3, "r²SCAN": -6.7, "PBEsol": -7.0, "LDA": -9.1, "HSE06": -7.1, "methods_agree_on_the_sign": "yes"}, "the best-oriented polar phase's energy over that of the polar phase in the film's named orientation, in meV per formula unit": {"r²SCAN+rVV10": -0.4, "r²SCAN": -0.4, "PBEsol": -0.4, "LDA": -0.3, "HSE06": -0.4, "methods_agree_on_the_sign": "too close to tell"}, "the polar phase's gap, in eV": {"r²SCAN+rVV10": -0.02, "r²SCAN": -0.02, "PBEsol": -0.02, "LDA": -0.02, "HSE06": -0.02, "methods_agree_on_the_sign": "too close to tell"}, "the polar phase's last filled and first empty levels, in eV": {"HSE06": [0.0, -0.02]}}, "phases": {"polar orthorhombic (Pca2₁)": {"search": "PET-MAD relaxed 17 starts, of which 17 kept this phase, and r²SCAN+rVV10 refined 1.", "r²SCAN+rVV10": {"a_b_c_A": [5.235, 5.037, 5.086], "angles_deg": [89.2, 89.2, 89.4], "volume_per_cation_site_A3": 33.52, "by_element": {"Sc": {"coordination": 6.3, "bond_A": 2.133, "bader_charge_e": 2.11}, "Zr": {"coordination": 6.7, "bond_A": 2.137, "bader_charge_e": 2.69}, "O": {"coordination": 3.4, "bond_A": 2.135, "bader_charge_e": -1.35}}, "mean_anion_shifts_from_fluorite_A": {"tetragonal_along_a": 0.34, "polar_along_c": 0.279, "antipolar_along_c": 0.273}, "mean_stress_in_the_plane_GPa": -3.7, "rms_shift_from_the_pure_phase_A": 0.08}, "r²SCAN": {"a_b_c_A": [5.249, 5.048, 5.1], "angles_deg": [89.2, 89.2, 89.4]}, "PBEsol": {"a_b_c_A": [5.221, 5.027, 5.074], "angles_deg": [89.2, 89.2, 89.4]}, "LDA": {"a_b_c_A": [5.177, 4.992, 5.034], "angles_deg": [89.2, 89.2, 89.4]}, "gap_eV": {"r²SCAN+rVV10": 3.77, "r²SCAN": 3.85, "PBEsol": 3.39, "LDA": 3.35, "HSE06": 4.9}, "lowest_sites_found": [{"what": "anion vacancy", "bonded_sites": ["Sc", "Zr", "Zr"], "nearest_dopant_A": 2.0}]}, "monoclinic (P2₁/c)": {"search": "PET-MAD relaxed 18 starts, of which 18 kept this phase, and r²SCAN+rVV10 refined 2.", "r²SCAN+rVV10": {"a_b_c_A": [5.078, 5.172, 5.358], "angles_deg": [84.9, 87.9, 89.6], "volume_per_cation_site_A3": 35.02, "by_element": {"Sc": {"coordination": 5.9, "bond_A": 2.116, "bader_charge_e": 2.12}, "Zr": {"coordination": 6.3, "bond_A": 2.128, "bader_charge_e": 2.69}, "O": {"coordination": 3.2, "bond_A": 2.13, "bader_charge_e": -1.35}}, "mean_stress_in_the_plane_GPa": 0.7}, "r²SCAN": {"a_b_c_A": [5.09, 5.192, 5.393], "angles_deg": [84.6, 87.8, 89.6]}, "PBEsol": {"a_b_c_A": [5.068, 5.169, 5.36], "angles_deg": [84.7, 87.7, 89.5]}, "gap_eV": {"r²SCAN+rVV10": 4.07, "r²SCAN": 4.17, "PBEsol": 3.71, "HSE06": 5.21}, "last_filled_and_first_empty_levels'_shifts_from_the_polar_phase_eV": {"HSE06": [-0.13, 0.18]}, "lowest_sites_found": [{"what": "anion vacancy", "bonded_sites": ["Sc", "Zr", "Zr"], "nearest_dopant_A": 2.0}]}, "antipolar orthorhombic (Pbca)": {"search": "PET-MAD relaxed 21 starts, of which 21 kept this phase, and r²SCAN+rVV10 refined 2.", "r²SCAN+rVV10": {"a_b_c_A": [5.231, 5.016, 5.086], "angles_deg": [89.4, 89.3, 89.7], "volume_per_cation_site_A3": 33.36, "by_element": {"Sc": {"coordination": 6.3, "bond_A": 2.135, "bader_charge_e": 2.11}, "Zr": {"coordination": 6.8, "bond_A": 2.14, "bader_charge_e": 2.69}, "O": {"coordination": 3.4, "bond_A": 2.138, "bader_charge_e": -1.35}}, "mean_stress_in_the_plane_GPa": -3.2}, "r²SCAN": {"a_b_c_A": [5.242, 5.028, 5.1], "angles_deg": [89.4, 89.3, 89.7]}, "PBEsol": {"a_b_c_A": [5.218, 5.006, 5.073], "angles_deg": [89.4, 89.2, 89.6]}, "LDA": {"a_b_c_A": [5.178, 4.97, 5.033], "angles_deg": [89.5, 89.2, 89.6]}, "gap_eV": {"r²SCAN+rVV10": 3.8, "r²SCAN": 3.88, "PBEsol": 3.43, "LDA": 3.39, "HSE06": 4.94}, "last_filled_and_first_empty_levels'_shifts_from_the_polar_phase_eV": {"HSE06": [-0.1, -0.07]}, "lowest_sites_found": [{"what": "anion vacancy", "bonded_sites": ["Sc", "Zr", "Zr"], "nearest_dopant_A": 2.0}]}, "tetragonal (P4₂/nmc)": {"search": "PET-MAD relaxed 27 starts, of which 27 kept this phase, and r²SCAN+rVV10 refined 4.", "r²SCAN+rVV10": {"a_b_c_A": [5.179, 5.069, 5.073], "angles_deg": [89.0, 90.0, 89.7], "volume_per_cation_site_A3": 33.29, "by_element": {"Sc": {"coordination": 6.3, "bond_A": 2.146, "bader_charge_e": 2.12}, "Zr": {"coordination": 6.8, "bond_A": 2.156, "bader_charge_e": 2.69}, "O": {"coordination": 3.4, "bond_A": 2.155, "bader_charge_e": -1.35}}, "mean_stress_in_the_plane_GPa": -1.0, "rms_shift_from_the_pure_phase_A": 0.09, "share_of_Hf_and_Zr_with_eight_bonds_of_those_that_vacancies_allow": 1}, "r²SCAN": {"a_b_c_A": [5.204, 5.082, 5.087], "angles_deg": [89.0, 89.9, 89.5]}, "PBEsol": {"a_b_c_A": [5.159, 5.057, 5.061], "angles_deg": [89.0, 90.1, 89.8]}, "LDA": {"a_b_c_A": [5.097, 5.018, 5.022], "angles_deg": [89.0, 90.3, 90.0]}, "gap_eV": {"r²SCAN+rVV10": 4.46, "r²SCAN": 4.47, "PBEsol": 3.92, "LDA": 3.88, "HSE06": 5.58}, "last_filled_and_first_empty_levels'_shifts_from_the_polar_phase_eV": {"HSE06": [-0.12, 0.56]}, "lowest_sites_found": [{"what": "anion vacancy", "bonded_sites": ["Sc", "Zr", "Zr", "Zr"], "nearest_dopant_A": 2.1}]}, "best-oriented polar": {"search": "PET-MAD relaxed 21 starts, of which 21 kept this phase, and r²SCAN+rVV10 refined 2.", "r²SCAN+rVV10": {"a_b_c_A": [5.235, 5.077, 5.047], "angles_deg": [89.2, 89.6, 89.0], "volume_per_cation_site_A3": 33.53, "by_element": {"Sc": {"coordination": 6.3, "bond_A": 2.132, "bader_charge_e": 2.11}, "Zr": {"coordination": 6.7, "bond_A": 2.137, "bader_charge_e": 2.69}, "O": {"coordination": 3.4, "bond_A": 2.135, "bader_charge_e": -1.35}}, "mean_stress_in_the_plane_GPa": -3.6}, "r²SCAN": {"a_b_c_A": [5.25, 5.091, 5.058], "angles_deg": [89.2, 89.7, 88.9]}, "PBEsol": {"a_b_c_A": [5.221, 5.066, 5.035], "angles_deg": [89.2, 89.6, 89.0]}, "LDA": {"a_b_c_A": [5.177, 5.027, 5.0], "angles_deg": [89.2, 89.6, 89.0]}, "gap_eV": {"r²SCAN+rVV10": 3.78, "r²SCAN": 3.85, "PBEsol": 3.39, "LDA": 3.36, "HSE06": 4.91}, "last_filled_and_first_empty_levels'_shifts_from_the_polar_phase_eV": {"HSE06": [0.0, 0.0]}}, "non-polar orthorhombic (Pbcn)": {"not_found": "It wasn't found without stress, so it wasn't tried as a film."}}, "r²SCAN+rVV10_structure_of_the_polar_phase": {"cell_A": [[10.469, 0.055, 0.086], [0.053, 10.074, 0.086], [0.053, 0.055, 10.171]], "fractional_positions": {"Sc": "0.0151 0.0049 0.0024; 0.2251 0.5295 0.2606", "Zr": "0.0161 0.0087 0.4972; 0.9865 0.2421 0.2445; 0.9836 0.2397 0.7489; 0.0184 0.5074 0.0024; 0.0155 0.5073 0.5011; 0.9833 0.7444 0.2477; 0.9834 0.7423 0.7519; 0.2338 0.0123 0.2493; 0.2316 0.0060 0.7481; 0.2563 0.2326 0.9833; 0.2647 0.2427 0.4999; 0.2346 0.5094 0.7484; 0.2635 0.7416 0.9990; 0.2654 0.7431 0.5016; 0.5140 0.0075 0.0048; 0.5153 0.0042 0.5035; 0.5003 0.2354 0.2591; 0.4857 0.2407 0.7504; 0.5123 0.5082 0.9984; 0.5133 0.5100 0.4982; 0.4820 0.7399 0.2478; 0.4849 0.7408 0.7501; 0.7405 0.0070 0.2503; 0.7354 0.0094 0.7530; 0.7683 0.2397 0.9992; 0.7690 0.2416 0.5009; 0.7338 0.5113 0.2495; 0.7346 0.5091 0.7504; 0.7674 0.7404 0.9975; 0.7664 0.7409 0.5008", "O": "0.1358 0.1458 0.1220; 0.1187 0.1490 0.3731; 0.1317 0.1440 0.6226; 0.1173 0.1441 0.8703; 0.0893 0.4032 0.1760; 0.1837 0.4125 0.4321; 0.0667 0.4099 0.6811; 0.1846 0.4093 0.9274; 0.1272 0.6523 0.1255; 0.1150 0.6500 0.3774; 0.1330 0.6447 0.6260; 0.1165 0.6423 0.8758; 0.0662 0.9150 0.1893; 0.1869 0.9144 0.4312; 0.0665 0.9090 0.6773; 0.1823 0.9081 0.9271; 0.3807 0.1383 0.1281; 0.3699 0.1066 0.3755; 0.3840 0.1070 0.6260; 0.3664 0.0999 0.8750; 0.4279 0.3455 0.4182; 0.3166 0.3388 0.6801; 0.4275 0.3405 0.9334; 0.3776 0.6011 0.1269; 0.3661 0.6113 0.3769; 0.3833 0.6054 0.6259; 0.3660 0.6067 0.8745; 0.3195 0.8475 0.1746; 0.4353 0.8402 0.4310; 0.3176 0.8393 0.6801; 0.4359 0.8391 0.9329; 0.6381 0.1433 0.1284; 0.6218 0.1420 0.3803; 0.6342 0.1453 0.6279; 0.6138 0.1447 0.8796; 0.5568 0.4088 0.1796; 0.6789 0.4060 0.4257; 0.5658 0.4096 0.6786; 0.6810 0.4085 0.9294; 0.6297 0.6442 0.1247; 0.6159 0.6451 0.3748; 0.6321 0.6434 0.6243; 0.6175 0.6451 0.8748; 0.5631 0.9163 0.1872; 0.6857 0.9103 0.4330; 0.5661 0.9109 0.6836; 0.6808 0.9118 0.9351; 0.8848 0.1067 0.1255; 0.8692 0.1069 0.3747; 0.8838 0.1048 0.6248; 0.8643 0.1082 0.8734; 0.8191 0.3438 0.1790; 0.9340 0.3417 0.4275; 0.8170 0.3411 0.6780; 0.9358 0.3400 0.9314; 0.8825 0.6034 0.1261; 0.8650 0.6049 0.3753; 0.8834 0.6064 0.6266; 0.8666 0.6024 0.8758; 0.8131 0.8367 0.1805; 0.9337 0.8405 0.4314; 0.8140 0.8389 0.6829; 0.9314 0.8384 0.9305"}}, "notes_on_the_results": {"doubts": ["The cell that is listed as the monoclinic phase is strongly distorted, and lies 45% of the way to the tetragonal phase.", "In LDA, the monoclinic phase relaxed to a structure nearer to the tetragonal phase. It ended 0.10 Å rms from the pure tetragonal phase, with 0 atoms over 0.7 Å from its sites, and 8% of the way to the polar phase."]}, "run_times": ["one phase's search with PET-MAD, and its r²SCAN+rVV10 relaxations in our DFT code, 10 runs (95 atoms): 505 to 3,113 s each on 4 vCPUs (AMD EPYC).", "tighter r²SCAN+rVV10 relaxations of the phases in our DFT code, 6 runs (95 atoms): 49 to 95 s each on 8 vCPUs (AMD EPYC, Intel Xeon).", "one phase's r²SCAN+rVV10 relaxations in our DFT code as a clamped film, with starts and steps from PET-MAD, 5 runs (95 atoms): 150 to 780 s each on 8 vCPUs (Intel Xeon).", "r²SCAN+rVV10 single points in our DFT code, with a search for lower electronic states and Bader charges (95 atoms): 1,613 s on 8 vCPUs (AMD EPYC).", "the phases, bands and saddle relaxed again in r²SCAN, in our DFT code, with steps from PET-MAD (95 atoms): 1,863 s on 8 vCPUs (AMD EPYC).", "tighter r²SCAN relaxations of the phases in our DFT code (95 atoms): 352 s on 8 vCPUs (Intel Xeon).", "r²SCAN single points in our DFT code, with a search for lower electronic states (95 atoms): 977 s on 8 vCPUs (Intel Xeon).", "the phases, bands and saddle relaxed again in PBEsol, in our DFT code, with steps from PET-MAD (95 atoms): 1,444 s on 8 vCPUs (AMD EPYC).", "tighter PBEsol relaxations of the phases in our DFT code (95 atoms): 306 s on 8 vCPUs (Intel Xeon).", "PBEsol single points in our DFT code, with a search for lower electronic states (95 atoms): 261 s on 8 vCPUs (Intel Xeon).", "the phases, bands and saddle relaxed again in LDA, in our DFT code, with steps from PET-MAD (95 atoms): 1,543 s on 8 vCPUs (AMD EPYC).", "tighter LDA relaxations of the phases in our DFT code (95 atoms): 128 s on 8 vCPUs (Intel Xeon).", "LDA single points in our DFT code, with a search for lower electronic states (95 atoms): 224 s on 8 vCPUs (Intel Xeon).", "HSE06 single points in our DFT code, with a search for lower electronic states (95 atoms): 1,398 s on 16 vCPUs (AMD EPYC)."]}